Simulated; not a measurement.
{"formula": "Sn2(PO4)Cl", "space_group": "Ama2", "property": "phonon spectrum", "method": {"name": "harmonic phonons by finite displacements in r²SCAN", "program": "Our DFT code for the forces and phonopy 4.13 for the interpolation, with our own scripts for the force constants and sums", "known_error": "In our tests of r²SCAN, 11 of 136 crystals with a measured structure had an imaginary mode, and in 7 crystals whose lowest mode was at 20i to 73i cm⁻¹, VASP's lay within 9 cm⁻¹ of it."}, "notes": ["The force constants are from frozen waves at 12 distinct wavevectors, on a superlattice that is at least 16 Å across.", "The LO–TO splitting is from Born charges and ε∞ found by perturbation theory in our DFT code with r²SCAN.", "The optical frequencies at Γ are without the shift of the longitudinal modes.", "The zone's boundary is listed only where a wave doubles the cell.", "The dispersion's lines are in the reciprocal axes of the conventional cell, and run from Γ up to the wave that doubles the primitive cell. A point with * is interpolated, which is least sure for the lowest branches, and can make a real mode imaginary. At ζ = 0 the longitudinal modes have their shift for that direction.", "A negative frequency is an imaginary one.", "Wavevectors q are in the reciprocal axes of the conventional cell. After ≡ comes the shortest equivalent one.", "The values leave out spin–orbit coupling.", "The remaining notes are on the crystal's structure and ground state.", "The gap in r²SCAN is typically 20 to 30% too narrow, by our tests."], "caution": "Some of these results are doubtful; see the notes after them.", "structure": {"cell": {"a": 13.34, "b": 8.904, "c": 4.81}, "sites": [["Sn", "8c", 0.111, 0.1964, 0], ["P", "4b", 0.25, 0.3658, 0.4838], ["O", "4b", 0.25, 0.0404, 0.977], ["O", "4b", 0.25, 0.3133, 0.1748], ["O", "8c", 0.1546, 0.3076, 0.6228], ["Cl", "4a", 0, 0, 0.5882]], "relaxed_in": "r²SCAN", "starting_structure": "a calculated one from the Materials Project"}, "values": {"has_imaginary_modes": true, "most_imaginary_frequency_cm-1": -62, "most_imaginary_at": "q = (0, 0, 1) ≡ (0, 1, 0)", "highest_frequency_cm-1": 1117, "optical_frequencies_at_gamma_cm-1": [34, 42, 50, 52, 60, 63, 83, 85, 91, 93, 95, 108, 116, 121, 125, 157, 161, 164, 168, 184, 186, 189, 200, 235, 239, 302, 353, 407, 408, 420, 421, 517, 517, 542, 542, 604, 627, 921, 921, 951, 953, 1009, 1011, 1063, 1115], "highest_longitudinal_frequency_at_gamma_cm-1": 1117, "frequencies_at_zone_boundary_cm-1": {"q = (0, 0, 1) ≡ (0, 1, 0)": [-62, -15, 42, 45, 48, 57, 61, 77, 95, 95, 97, 108, 112, 118, 121, 122, 135, 139, 150, 151, 158, 159, 195, 200, 201, 205, 278, 278, 279, 290, 411, 413, 426, 431, 528, 528, 541, 542, 601, 602, 935, 937, 974, 974, 1029, 1041, 1060, 1069], "q = (1/2, 0, 1) ≡ (1/2, 1, 0)": [-45, -45, 46, 46, 52, 52, 73, 73, 90, 90, 99, 99, 111, 111, 130, 130, 141, 141, 150, 150, 154, 154, 198, 198, 203, 203, 276, 276, 286, 286, 412, 412, 428, 428, 528, 528, 542, 542, 602, 602, 936, 936, 974, 974, 1034, 1034, 1066, 1066], "q = (0, 1/2, 1/2)": [17, 38, 48, 51, 53, 59, 61, 66, 75, 93, 94, 114, 117, 119, 122, 130, 135, 148, 153, 154, 154, 162, 173, 181, 197, 238, 242, 259, 266, 282, 408, 419, 432, 432, 515, 528, 541, 557, 603, 618, 926, 940, 961, 978, 1024, 1054, 1058, 1059], "q = (1/2, 0, 0)": [22, 22, 28, 28, 36, 36, 56, 56, 85, 85, 89, 89, 105, 105, 116, 116, 123, 123, 164, 164, 168, 168, 185, 185, 202, 202, 237, 237, 356, 356, 407, 407, 421, 421, 517, 517, 542, 542, 627, 627, 921, 921, 952, 952, 1010, 1010, 1116, 1116], "q = (1/2, 1/2, 1/2)": [35, 39, 47, 49, 55, 56, 62, 71, 72, 89, 95, 110, 115, 117, 125, 129, 137, 145, 151, 153, 155, 165, 172, 186, 194, 239, 240, 258, 271, 279, 408, 419, 429, 434, 515, 528, 541, 557, 603, 618, 926, 940, 962, 978, 1024, 1054, 1056, 1060]}, "dispersion_cm-1": {"(ζ, 0, 0)": {"ζ = 0": [0, 0, 0, 34, 42, 52, 52, 60, 83, 85, 89, 93, 94, 108, 116, 121, 122, 125, 161, 164, 168, 171, 184, 186, 200, 203, 235, 239, 353, 359, 407, 408, 420, 421, 517, 517, 542, 542, 627, 627, 921, 921, 951, 953, 1009, 1011, 1115, 1117], "ζ = 1/4*": [12, 14, 19, 30, 38, 48, 53, 59, 84, 86, 87, 92, 98, 109, 113, 120, 122, 124, 162, 164, 167, 170, 184, 185, 201, 203, 236, 238, 354, 358, 407, 408, 421, 421, 517, 517, 542, 542, 627, 627, 921, 921, 952, 952, 1009, 1010, 1115, 1116], "ζ = 1/2": [22, 22, 28, 28, 36, 36, 56, 56, 85, 85, 89, 89, 105, 105, 116, 116, 123, 123, 164, 164, 168, 168, 185, 185, 202, 202, 237, 237, 356, 356, 407, 407, 421, 421, 517, 517, 542, 542, 627, 627, 921, 921, 952, 952, 1010, 1010, 1116, 1116]}, "(0, ζ, 0)": {"ζ = 0": [0, 0, 0, 34, 43, 50, 52, 60, 63, 83, 91, 93, 95, 98, 109, 121, 125, 151, 157, 161, 164, 176, 184, 189, 200, 211, 235, 275, 302, 353, 407, 408, 420, 423, 517, 520, 542, 544, 604, 627, 921, 947, 951, 966, 1009, 1052, 1063, 1115], "ζ = 1/2*": [9, 29, 33, 45, 45, 57, 63, 77, 80, 84, 85, 90, 103, 106, 118, 119, 137, 143, 149, 156, 159, 161, 187, 201, 207, 213, 249, 274, 295, 302, 414, 416, 418, 433, 522, 524, 543, 545, 604, 609, 938, 941, 959, 971, 1017, 1048, 1062, 1085], "ζ = 1": [-62, -15, 42, 45, 48, 57, 61, 77, 95, 95, 97, 108, 112, 118, 121, 122, 135, 139, 150, 151, 158, 159, 195, 200, 201, 205, 278, 278, 279, 290, 411, 413, 426, 431, 528, 528, 541, 542, 601, 602, 935, 937, 974, 974, 1029, 1041, 1060, 1069]}, "(0, 0, ζ)": {"ζ = 0": [0, 0, 0, 36, 42, 50, 52, 60, 63, 83, 85, 91, 95, 95, 108, 116, 121, 138, 157, 164, 165, 168, 186, 189, 200, 203, 239, 276, 302, 353, 407, 408, 421, 431, 517, 523, 542, 546, 604, 627, 921, 933, 953, 957, 1011, 1063, 1066, 1115], "ζ = 1/2*": [-30, 41, 50, 57, 61, 67, 70, 76, 76, 88, 92, 92, 117, 121, 125, 131, 138, 139, 155, 157, 159, 162, 187, 194, 216, 220, 240, 245, 266, 280, 418, 424, 424, 427, 520, 521, 550, 550, 609, 612, 935, 936, 965, 966, 1042, 1048, 1056, 1056], "ζ = 1": [-62, -15, 42, 45, 48, 57, 61, 77, 95, 95, 97, 108, 112, 118, 121, 122, 135, 139, 150, 151, 158, 159, 195, 200, 201, 205, 278, 278, 279, 290, 411, 413, 426, 431, 528, 528, 541, 542, 601, 602, 935, 937, 974, 974, 1029, 1041, 1060, 1069]}}, "density_of_states": {"bin_width_cm-1": 100, "percent_of_modes": [23, 26, 11, 1, 8, 8, 4, 0, 0, 8, 8, 0], "percent_imaginary": 1.1}, "mean_frequency_cm-1": null, "zero_point_energy_meV_per_atom": null, "vibrational_entropy_J_per_K_mol_atoms": null, "isochoric_heat_capacity_J_per_K_mol_atoms": null}, "ground_state": {"method": "r²SCAN", "program": "our DFT code", "energy_above_hull_meV_per_atom": 0, "magnetic_order": "none"}, "notes_on_the_results": {"notes": ["There are imaginary modes at 4 of the 12 wavevectors that were calculated. The lowest calculated mode is 62i cm⁻¹ at the zone-boundary point q = (0, 0, 1) ≡ (0, 1, 0). It has 78% of its kinetic energy on Cl and 14% on Sn. Cl moves furthest. So the crystal would distort at 0 K, unless zero-point motion prevents it. Heat can make such a structure stable, which harmonic phonons can't show.", "The sums over the modes don't count as values, since they need every mode to be real. With every imaginary mode, which is 1.1% of all, taken as a real one of the same size, the sums over the zone give a mean frequency of 356 cm⁻¹, a zero-point energy of 66.1 meV per atom, and at 298 K an entropy of 27.6 and a heat capacity of 19.0 J/(K·mol of atoms). The lowest gap in the spectrum runs from 359 to 407 cm⁻¹."]}, "run_times": {"this_property": ["Our DFT code, r²SCAN single point (16 atoms, 72 k-points): 30 s on 4 vCPUs (Intel Xeon).", "Our DFT code, r²SCAN single point, 234 runs: from 4 s (16 atoms, 72 k-points) to 2.6 min (96 atoms, 12 k-points) on 16 vCPUs, summing to 2.6 h.", "Our DFT code, r²SCAN DFPT permittivity and Born charges with their ground state (16 atoms, 30 k-points, further k-points of its own for the field's response): 21 s on 16 vCPUs (AMD EPYC).", "phonopy, phonon spectrum and thermal properties from given force constants (16 atoms): 9 s on 4 vCPUs (Intel Xeon).", "phonopy, phonon density of states from given force constants (16 atoms): 4 s on 4 vCPUs (Intel Xeon).", "phonopy, phonon dispersion from given force constants (16 atoms): 2 s on 4 vCPUs (Intel Xeon).", "Together these used 41 vCPU-hours."]}}